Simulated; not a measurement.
{"formula": "ZrSnTe", "space_group": "P4/nmm", "property": "surface energy and work function", "of": {"face": "(1 0 1)", "termination": "Te, with Sn at 0.45 Å beneath it as cut"}, "method": {"name": "r²SCAN on a slab", "program": "dft", "known_error": "In our r²SCAN tests, work functions were 0.2 eV too low on average and up to 0.7 (37 faces of 16 crystals), and five elements' mean surface energies within 21% of measurement; compounds' are untested."}, "notes": ["The surface stress is rough: in our test on one face of a metal, it went from 0.8 to 1.9 N/m with the mesh and the thickness.", "The cut breaks 10.1 Zr–Te (3.07 Å), 5.0 Sn–Sn (2.90 Å) and 5.0 Zr–Sn (3.09 Å) bonds per nm², for the two new faces together.", "The slab is bare and stoichiometric. A learned potential (PET-OMat) chose its cut and starting positions, from which r²SCAN relaxed it. A reconstruction may have been missed, and no other thickness was tried.", "The values leave out spin–orbit coupling."], "structure": {"origin_choice": 2, "cell": {"a": 4.095, "c": 8.785}, "sites": [["Zr", "2c", 0.25, 0.25, 0.2635], ["Sn", "2a", 0.75, 0.25, 0], ["Te", "2c", 0.25, 0.25, 0.6198]], "relaxed_in": "r²SCAN", "starting_structure": "a calculated one from the Materials Project", "slab": {"atoms": 24, "thickness_A": 14.8, "surface_cell": {"a": 4.09, "b": 9.69, "gamma": 90.0}}}, "values": {"surface_energy_J_per_m2": 0.84, "work_function_eV": 4.68, "tensile_surface_stress_averaged_over_directions_N_per_m": 2.4, "outer_atoms_move_out_from_slab_middle_A": {"Te": -0.04}}, "ground_state": {"method": "r²SCAN", "program": "dft", "energy_above_hull_meV_per_atom": 0, "magnetic_order": "none"}, "run_times": {"this_property": ["The learned potential PET-OMat, first guess at the structure, which DFT may not use (6 atoms): 7 s on 4 vCPUs (Intel Xeon).", "The learned potential PET-OMat, screening and relaxations of candidate slabs, 3 runs (at most 112 atoms): from 26 s (1 face) to 1.8 min (12 faces) on 16 vCPUs (AMD EPYC), summing to 2.8 min.", "r²SCAN relaxation in a fixed cell, 4 runs (cell with vacuum): from 10 s (12 atoms, 81 k-points, 4 steps) to 3.0 min (48 atoms, 27 k-points, 6 steps) on 16 vCPUs (AMD EPYC), summing to 4.5 min.", "r²SCAN single point, 4 runs: from 22 s (6 atoms, 1,568 k-points) to 48 s (6 atoms, 1,512 k-points) on 4 vCPUs (AMD EPYC), summing to 2.3 min.", "r²SCAN single point, 4 runs: from 21 s (12 atoms, 896 k-points) to 3.6 min (48 atoms, 56 k-points, cell with vacuum) on 16 vCPUs (AMD EPYC), summing to 5.2 min.", "Together these used 3.5 vCPU-hours.", "These runs were for 4 cuts of its faces together."]}}